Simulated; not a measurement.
{"formula": "YMnAlO5", "space_group": "Pbam", "property": "effective masses", "method": {"name": "r²SCAN+U without spin–orbit coupling or phonons, as the bare bands' conductivity masses, averaged over each edge's carriers at 300 K", "program": "The DFT code and BoltzTraP2 26.3.1"}, "notes": ["A carrier's mass is the harmonic mean over directions.", "The distance to the next band is the least at one k-point, among the states within 0.1 eV of the edge.", "The moments are held in their order, which a real crystal may have lost at 300 K. Another order, even of nearly the same energy, can halve or double a heavy mass.", "These masses can depend strongly on the U, and with the same U two codes differed by a quarter in one of our tests. Real carriers in such a crystal may hop as small polarons, which are left out.", "The remaining notes are on the crystal's structure and ground state.", "In our tests on oxides, the gap in r²SCAN with a U missed measured ones by 0.5 eV on average, and was about as often too wide as too narrow.", "r²SCAN+U can choose the wrong magnetic order, or give one to a crystal that really has none."], "caution": "Some of these results are doubtful; see the notes after them.", "values": {"electron_mass_mₑ": 3.1, "electron_masses_by_direction_mₑ": {"along c": 2.4, "along b": 3.5, "along a": 4.0}, "electron_density_of_states_mass_mₑ": 3.9, "effective_density_of_conduction_states_at_300_K_per_cm3": 1.9e+20, "distance_to_the_next_conduction_band_of_its_spin_eV": 0.0, "hole_mass_mₑ": 4.2, "hole_masses_by_direction_mₑ": {"along b": 2.5, "along a": 4.0, "along c": 16}, "hole_density_of_states_mass_mₑ": 4.5, "effective_density_of_valence_states_at_300_K_per_cm3": 2.4e+20, "distance_to_the_next_valence_band_of_its_spin_eV": 0.01}, "structure": {"cell": {"a": 7.208, "b": 8.365, "c": 5.587}, "sites": [["Y", "4g", 0.1339, 0.331, 0], ["Mn", "4e", 0, 0, 0.2551], ["Al", "4h", 0.1067, 0.6419, 0.5], ["O", "4f", 0, 0.5, 0.2797], ["O", "4g", 0.1614, 0.0557, 0], ["O", "4h", 0.1587, 0.0704, 0.5], ["O", "8i", 0.1041, 0.791, 0.2521]], "relaxed_in": "r²SCAN+U (U = 1.7 eV on Mn)", "starting_structure": "a guess, made by putting other elements into another crystal's structure, and relaxing or resizing it with learned potentials"}, "ground_state": {"method": "r²SCAN+U", "program": "dft", "energy_above_hull_meV_per_atom": 0, "magnetic_order": "antiferromagnetic"}, "notes_on_the_results": {"notes": ["The magnetic cell is twice as large as the crystal's primitive cell. That folds the bands, so the next band can be the same one, brought from another wavevector."], "on_the_method": {"known_error": "We have no test on magnets or on bands as narrow as its electrons' and holes', whose masses depend strongly on the functional and the U, and whose real carriers often hop as small polarons."}}, "run_times": {"this_property": ["r²SCAN+U single point with band energies, 7 runs (64 atoms, 64 k-points, spin-polarised): from 1.7 min (bands at 21 k-points) to 6.9 min (bands at 160 k-points) on 16 vCPUs (AMD EPYC), summing to 35 min.", "BoltzTraP2, band interpolation and Boltzmann transport (64 atoms, 34 bands, 238 irreducible k-points): 9 s on 4 vCPUs (AMD EPYC).", "Together these used 9.4 vCPU-hours."]}}